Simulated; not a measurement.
{"formula": "Ta2W2Ru", "space_group": "I4/mmm", "property": "orbital make-up of the electronic states", "method": {"name": "r²SCAN, with Löwdin's projections of the states", "program": "our DFT code", "known_error": "In our tests on 61 crystals, our DFT code and VASP agreed within 0.05 eV on a centre and 1 point on a share nine times in ten, but another choice of orbitals often changes a share by 10 to 60% of itself, and typically moves a centre by 0.1 eV, or by 0.3 for an early metal's d and 0.7 for a metal's p."}, "notes": ["Our DFT code projects the states on free atoms' orbitals, made orthogonal by Löwdin's method, and our own script averages over energy, so counts and shares are approximate.", "A shell's centre is the mean energy of the middle 80% of its filled states, over all its element's atoms, and its marks are the means around their 10% and 90% points. Its count includes its share of the bonds, so a formally empty shell has one too.", "Energies are from the Fermi level, and states are counted down to −12 eV, or −17 for Ta 5d and W 5d. A shell may have gaps between its marks, so its centre is a mean and needn't be a level. Weight in a distant band can pull a mark far out, and the centre too.", "Densities of states are of both spins, and are converged to about 5%, except beside narrow peaks and in dips. Those at the Fermi level are averaged over about 0.1 eV, so beside a steep edge they take in its tail.", "The rest of the states lies in shells that aren't named, such as most elements' outer s, or in no orbital, as between the atoms. Most metals' empty p shells aren't projected on, so their neighbours' counts and shares take in part of that weight.", "These states are calculated without spin–orbit coupling, which would split Ta 5d and W 5d."], "values": {"filled_shells": {"Ta 5d": {"electrons_per_atom": 3.8, "centre_eV": -3.37, "lower_mark_eV": -5.5, "upper_mark_eV": -1.2}, "W 5d": {"electrons_per_atom": 5.0, "centre_eV": -3.12, "lower_mark_eV": -5.3, "upper_mark_eV": -1.4}, "Ru 4d": {"electrons_per_atom": 7.3, "centre_eV": -3.7, "lower_mark_eV": -5.4, "upper_mark_eV": -2.0}}, "states_at_the_fermi_level_per_eV_per_atom": 0.65, "mean_states_per_eV_per_atom_in_ranges_from_the_fermi_level": {"−1.5 to 0 eV": 0.39, "−0.3 to 0 eV": 0.36, "0 to 0.3 eV": 0.98, "0 to 1.5 eV": 1.0}, "shares_at_the_fermi_level_percent": {"Ta 5d": 40, "Ru 4d": 30, "W 5d": 21, "the rest": 9}, "states_at_the_fermi_level_per_eV_per_atom_of_its_element": {"Ta 5d": 0.65, "W 5d": 0.35, "Ru 4d": 0.99}}, "structure": {"cell": {"a": 3.185, "c": 15.976}, "sites": [["Ta", "4e", 0, 0, 0.401], ["W", "4e", 0, 0, 0.2017], ["Ru", "2a", 0, 0, 0]], "relaxed_in": "r²SCAN", "starting_structure": "a calculated one from the Alexandria database"}, "ground_state": {"method": "r²SCAN", "program": "our DFT code", "energy_above_hull_meV_per_atom": 23, "magnetic_order": "none"}, "notes_on_the_results": {"notes": ["Within 1.5 eV of the Fermi level the density of states, per eV and atom and averaged over about 0.1 eV, is highest (1.24) at +0.70 eV. Within 1.5 eV of the Fermi level it is lowest (0.23) at −0.55 eV."]}, "run_times": {"this_property": ["Our DFT code, r²SCAN single point with density of states (5 atoms, 11×11×11 k-mesh, 21×21×21 k-mesh for the density of states): 18 s on 16 vCPUs (Intel Xeon)."]}}